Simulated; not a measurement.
{"material": "amorphous Ge₄₅As₁₇Se₃₈", "nominal_atomic_percent": {"As": 17.0, "Ge": 45.0, "Se": 38.0}, "how_its_cells_were_made": "A learned potential (a NEP) cooled 6 melts of about 100 atoms (starting temperature 1200 K) at 0.7 K/ps, under 0.3 GPa, and another, PET-MAD, annealed them. VASP, in r²SCAN+rVV10 without spin, then relaxed each glass's atoms and volume at 0 K. The melts were cooled under a load, which was chosen to bring six trial glasses near their measured densities. So fast a quench leaves more disorder than a real glass has, and the composition may really crystallise or unmix.", "cell": "Number 3 of 6. One cell's values scatter about the glass's.", "atoms_in_the_cell": {"As": 16, "Ge": 44, "Se": 37}, "structure": {"method": "A learned potential's quench, last relaxed in r²SCAN+rVV10 by our DFT code.", "cubic_cell_side_angstrom": 13.61, "positions_angstrom": {"As": [[0.7, 13.5, 5.04], [1.9, 12.17, 8.04], [2.03, 13.05, 11.31], [1.72, 10.47, 4.67], [13.24, 0.93, 3.14], [2.68, 11.01, 10.04], [12.45, 1.4, 9.75], [1.02, 7.13, 2.21], [3.3, 2.33, 3.89], [5.06, 3.83, 6.82], [10.53, 1.11, 5.95], [11.51, 10.82, 5.73], [6.49, 1.9, 6.13], [5.59, 11.64, 11.83], [9.79, 12.77, 2.39], [1.29, 9.93, 7.06]], "Ge": [[5.06, 0.75, 4.51], [9.06, 11.37, 8.52], [4.55, 1.07, 0.94], [2.26, 1.12, 1.89], [10.36, 0.61, 10.94], [11.94, 2.51, 4.52], [9.09, 7.77, 2.73], [6.75, 8.99, 8.9], [0.57, 9.69, 10.38], [1.22, 2.35, 11.95], [4.91, 10.49, 0.34], [2.2, 8.11, 4.13], [8.62, 6.87, 10.87], [6.65, 10.37, 2.28], [1.09, 11.94, 13.25], [12.56, 8.26, 2.97], [3.27, 3.31, 10.68], [9.89, 5.98, 4.23], [8.58, 11.31, 0.77], [12.19, 12.46, 2.32], [3.34, 8.42, 7.28], [9.26, 11.94, 11.09], [10.23, 3.99, 13.02], [5.86, 8.21, 6.63], [6.63, 5.74, 7.48], [8.76, 5.06, 6.23], [3.82, 4.73, 0.64], [13.12, 12.84, 8.66], [1.59, 2.04, 5.67], [10.68, 2.2, 8.12], [4.28, 0.04, 12.23], [6.16, 11.09, 6.16], [10.6, 3.95, 3.06], [1.22, 7.22, 10.2], [4.09, 4.81, 4.66], [2.0, 8.87, 0.73], [12.27, 13.07, 6.35], [9.54, 11.4, 4.39], [13.56, 4.45, 11.26], [6.64, 3.54, 12.02], [2.94, 4.24, 8.32], [7.77, 3.37, 4.69], [5.33, 6.69, 1.96], [13.0, 10.53, 3.81]], "Se": [[8.25, 5.33, 13.2], [3.92, 8.42, 13.04], [6.44, 5.33, 3.88], [4.89, 1.5, 10.44], [8.0, 12.66, 5.67], [8.75, 2.51, 2.7], [6.03, 13.48, 2.44], [6.62, 8.39, 11.21], [11.19, 4.68, 10.99], [9.88, 1.63, 13.11], [0.14, 3.87, 5.25], [0.99, 6.38, 12.41], [8.77, 1.51, 9.36], [4.23, 12.6, 5.82], [7.5, 4.96, 9.6], [11.86, 4.41, 1.1], [0.17, 9.69, 12.89], [4.46, 8.51, 3.47], [7.32, 8.14, 1.14], [8.47, 9.26, 4.48], [10.91, 8.3, 1.29], [3.48, 7.54, 9.51], [2.08, 1.96, 7.95], [12.78, 13.19, 0.08], [2.62, 11.24, 1.45], [10.1, 10.43, 12.74], [5.73, 3.14, 0.95], [9.12, 8.89, 8.47], [7.49, 12.92, 12.69], [6.49, 11.48, 8.68], [4.55, 5.06, 11.88], [12.18, 10.85, 9.71], [0.28, 5.38, 9.01], [10.72, 4.54, 7.54], [1.74, 3.21, 0.63], [11.91, 7.03, 4.91], [2.09, 6.71, 6.04]]}}, "density": {"method": "The volume that VASP's r²SCAN+rVV10 gave after the learned potential's quench.", "known_error": "It was about 4% under the measured density in 32 chalcogenide glasses and films.", "g_per_cm3": 4.82}, "thermal_conductivity": {"method": "Calculated by the harmonic theory of Allen and Feldman, in r²SCAN+rVV10 without spin, by our plane-wave PAW DFT code. That relaxed the cell's atoms again at its volume, to 0.003 eV/Å, and found its force constants by perturbation theory, at 300 eV and Γ. They were interpolated to 4×4×4 wavevectors. The long-ranged forces of the Born charges are left out in this cell, where the filled and empty levels at that k-point, which may be a defect's, lie within 0.5 eV, and the levels there are smeared by 0.05 eV. A mode's diffusivity sums its couplings to the others by the heat flux, and we gave that sum's delta function a Gaussian's standard deviation of 0.46 meV, which is four spacings of the lower half of the modes. The modes have Bose–Einstein statistics, and the structure is frozen at every temperature. Anharmonicity, the long free paths of sound waves, any electrons' heat and a film's interfaces are left out.", "known_error": "It usually reads low, and it failed its check on changes. For about 35 chalcogenide glasses and films at room temperature, it gave a median of about 0.75 of the measured value, and 0.6 to 1.15 for eight in ten. Most bulk selenides read about 0.7, as did Ge₂Sb₂Te₅, the best-measured film, while one laboratory's films and two Te-rich glasses mostly read high. It followed the changes among bulk Ge–Ga–Se glasses, but among like tellurides it did worse than assuming none. Other temperatures are unchecked, and many such glasses soften or crystallise below 600 K.", "at_300_k_w_per_m_k": 0.211, "along_x_y_and_z_at_300_k_w_per_m_k": [0.203, 0.217, 0.213], "by_temperature_w_per_m_k": {"100 K": 0.187, "150 K": 0.2, "200 K": 0.206, "250 K": 0.209, "300 K": 0.211, "400 K": 0.213, "500 K": 0.213, "600 K": 0.214}}, "run_times": ["r²SCAN+rVV10 relaxation, perturbation theory and Allen–Feldman sums in our DFT code (97 atoms): 733 s on 16 vCPUs (AMD EPYC)."]}